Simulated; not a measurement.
{"material": "amorphous SiO₂/largely crystalline HfO₂ with an oxide layer of Te, at 10.9×10¹⁴ cations/cm²", "family": "thinner and thicker dipole layers between amorphous silica and largely crystalline hafnia", "design": {"dopant": "Te", "codopant": null, "share": 50, "cations": 12}, "added_cations_1e14_per_cm2": {"Te": 10.88}, "method": "Learned potentials made this structure. NEP89 quenched the two films, and PET-MAD relaxed them, and then, with every mass set to 25 u, melted the middle of the stack at 5000 K, held it at 3200 K for 4.5 ps, cooled it to 1400 K in 9 ps and then to 100 K, and relaxed it. r²SCAN at 500 eV (PAW, Γ point, dipole correction) then relaxed it for up to 12 steps, towards 0.12 eV/Å. Atoms tagged 0 stayed where the potentials put them, and those tagged 2 moved as one body. The undoped stacks' and crystalline oxides' values were calculated beforehand in the DFT code, with the same PAW files. A threshold shift is the vacuum step of a blank, which is the same stack with a layer of HfO₂, less this stack's. The blank's layer has as many cations as this one. What HSE06 adds to the blank is taken from a blank with eight. No cell was tested for whether bonds still join the silica to the hafnia.", "check_against_measurements": "At this dose the method failed its check. With La, Al and Y, mean shifts from the blank were 0.37 V off, where predicting no shift gives 0.29, though the three came out in the measured order. From the stack with no layer, which wasn't the check's zero, they were 0.20 V off. The measured values were interpolated or scaled from other doses, and the other elements and quantities are unchecked at this one. No measured shift was compared for Te.", "limits": "There is no silicon channel, gate metal or fixed charge, and the layer was put at the interface by hand. The potentials have no explicit long-range electrostatics. PET-MAD's energies favour large dipoles more than r²SCAN's do, so it probably exaggerates differences between layers. The slab's free faces can set its gap. The melt's height is fixed by an assumed volume for each oxide, which the added thickness mostly repeats.", "note": "This is one small glass. Its step scatters from glass to glass by 0.6 to 1.2 V, depending on the layer, so only the mean of many is a prediction. A state's shares are as the DFT code divides it among the atoms, and another division would give other shares.", "zero_of_the_shifts": "The blank only adds HfO₂ to HfO₂, which should shift nothing, yet its vacuum step lies 0.41 ± 0.05 V from that of the stack with no layer, for an unknown cause. So the zero of these shifts is unsure by about that much, and those from the blank were mostly more negative than the measured ones.", "threshold_shift_of_all_cells_V": {"mean": -0.941, "standard_error": 0.08, "cells": 128, "mean_from_the_stack_with_no_layer": -0.531}, "r2SCAN": {"vacuum_step_hafnia_less_silica_eV": -0.892, "slab_gap_eV": 2.837, "highest_filled_state_shares": {"O": 0.95, "Si": 0.0, "Hf": 0.05, "Te": 0.0}, "lowest_empty_state_shares": {"O": 0.46, "Si": 0.0, "Hf": 0.03, "Te": 0.5}, "threshold_shift_V": -1.237, "largest_force_left_eV_per_angstrom": 0.261, "dopants": {"Te": {"effective_coordination_number": 3.17, "oxygen_bond_angstrom": 1.925, "share_of_its_oxygens_on_Si": 0.23, "share_of_its_oxygens_on_Hf": 0.57}}, "Si_O_Si_bridges": 44, "oxygens_on_one_Si": 9, "O_O_bonds": 0}, "structure_from_the_learned_potentials": {"cell_angstrom": [10.5, 10.5, 32.0], "elements": "O Si O O O O O O O O O O O Si Si Si O O Si Si O O O O Si Si O Si Si O Si O Si O O O O Si O Si Si O O O Si O O O O O Si O O O O O O O Si O Si O Si O O Si Si Si Si O O O O Hf O O O Hf O O O Hf O O Hf O O Hf Hf O O Hf O O O O Hf O O O O Hf Hf O Hf O Hf Hf O Hf O O O Hf O O Hf O O Hf O O O Hf Hf O Hf O O O O Hf Hf O O Hf O O O O O Hf O O Te Te O Te Te O O O O Te Te O O O O Te O O O O O O O Te O Te O O O O Te O Te O Te O", "tags": "100110001110111100110010000011100110110001111101011010011110000111001100121121222111221122211111122121222221211212221121221121112212211221112221111111111111111111111111111111111111", "positions_angstrom": [[8.715, 7.996, 12.676], [8.002, 7.991, 6.171], [7.133, 3.147, 7.542], [7.805, 6.603, 9.639], [2.518, 6.22, 11.105], [8.863, 3.274, 5.634], [6.727, 7.056, 5.784], [1.797, 2.548, 8.621], [0.833, 7.862, 11.854], [3.033, 1.472, 11.366], [2.133, 5.294, 14.762], [3.029, 1.208, 6.707], [9.833, 10.118, 12.22], [2.634, 0.494, 12.596], [10.009, 3.818, 11.914], [2.063, 3.933, 13.838], [7.755, 9.486, 5.509], [6.931, 1.698, 5.285], [3.874, 2.851, 11.594], [2.546, 7.82, 11.712], [6.109, 5.636, 7.917], [7.339, 0.576, 7.646], [10.474, 3.719, 10.341], [2.779, 5.827, 8.523], [5.842, 5.8, 6.33], [6.678, 1.872, 8.412], [9.803, 2.257, 8.09], [6.895, 0.259, 6.087], [4.579, 9.127, 9.663], [0.792, 4.098, 12.866], [7.701, 5.253, 13.338], [10.271, 7.116, 8.302], [10.006, 3.238, 6.771], [1.171, 1.099, 12.976], [5.376, 2.227, 11.787], [5.298, 10.439, 6.089], [5.054, 5.867, 10.196], [6.205, 0.937, 11.172], [10.113, 4.796, 7.217], [2.876, 5.554, 6.923], [8.895, 7.682, 8.961], [7.053, 1.706, 9.973], [7.078, 0.04, 12.2], [2.629, 9.428, 12.427], [9.922, 8.606, 11.702], [9.463, 4.638, 21.574], [8.03, 8.326, 7.756], [3.549, 3.873, 10.386], [1.516, 6.285, 6.338], [3.642, 0.813, 13.879], [10.414, 1.061, 11.94], [4.183, 9.732, 8.255], [5.166, 10.329, 10.569], [0.881, 2.665, 6.122], [4.234, 6.1, 6.199], [9.354, 8.628, 10.177], [3.589, 7.235, 12.992], [3.35, 8.386, 10.359], [3.451, 5.481, 10.029], [3.01, 3.944, 6.73], [10.464, 6.344, 6.878], [6.355, 4.455, 5.515], [4.367, 0.51, 7.292], [8.869, 4.907, 12.232], [0.302, 1.158, 10.359], [6.198, 6.532, 9.265], [2.219, 2.569, 7.041], [7.271, 3.165, 5.929], [0.344, 2.439, 9.362], [5.768, 8.094, 9.27], [9.401, 7.14, 5.872], [5.075, 1.674, 8.195], [1.36, 3.547, 18.882], [9.078, 10.105, 26.287], [3.901, 7.356, 23.063], [8.612, 7.559, 20.362], [5.578, 8.641, 24.894], [8.419, 5.534, 20.079], [2.078, 0.864, 24.707], [2.079, 3.389, 24.895], [7.329, 0.898, 26.663], [5.425, 9.109, 18.605], [6.686, 10.055, 19.826], [2.048, 6.038, 17.483], [7.327, 7.522, 25.183], [3.826, 6.149, 26.654], [6.804, 5.673, 18.177], [5.598, 1.172, 22.564], [2.079, 10.106, 26.288], [3.829, 8.957, 26.714], [9.076, 0.858, 24.704], [7.347, 8.756, 21.382], [7.222, 7.506, 23.029], [4.567, 7.271, 18.404], [9.004, 1.157, 18.054], [5.431, 7.936, 21.01], [8.89, 0.907, 22.569], [3.828, 0.899, 26.658], [2.078, 8.639, 24.896], [6.816, 5.46, 21.111], [5.579, 6.115, 24.702], [0.141, 8.16, 20.826], [3.828, 2.274, 25.188], [9.078, 3.384, 24.898], [5.578, 4.858, 26.284], [7.325, 3.708, 26.713], [3.827, 7.525, 25.185], [2.172, 0.727, 22.633], [7.327, 8.956, 26.71], [8.264, 4.844, 16.692], [3.554, 9.548, 19.663], [0.33, 3.706, 26.713], [7.348, 2.184, 23.109], [5.579, 10.107, 26.287], [9.08, 8.636, 24.895], [0.326, 6.147, 26.663], [1.812, 5.552, 19.497], [9.74, 9.409, 16.638], [9.082, 6.108, 24.702], [3.444, 8.493, 21.53], [2.072, 6.113, 24.704], [3.829, 3.708, 26.713], [0.312, 1.653, 22.914], [3.856, 3.507, 21.214], [0.328, 7.519, 25.188], [3.721, 2.172, 23.029], [5.638, 6.318, 22.515], [9.358, 9.603, 21.7], [0.329, 8.955, 26.715], [7.328, 6.15, 26.655], [6.826, 3.857, 13.495], [2.078, 4.857, 26.286], [7.327, 2.271, 25.189], [5.954, 8.751, 13.945], [4.904, 6.584, 15.529], [0.329, 2.27, 25.187], [5.578, 3.391, 24.893], [8.624, 1.767, 20.684], [4.554, 4.671, 22.494], [0.318, 6.954, 22.597], [5.581, 0.865, 24.706], [9.078, 4.856, 26.287], [0.326, 0.896, 26.659], [0.748, 9.494, 19.406], [4.235, 8.02, 14.604], [0.924, 1.884, 19.539], [3.404, 3.6, 12.991], [0.856, 6.038, 16.021], [8.241, 8.318, 16.089], [4.198, 10.057, 17.318], [4.468, 2.436, 16.027], [2.169, 7.315, 20.424], [1.962, 0.983, 18.138], [2.305, 9.529, 18.221], [6.843, 8.346, 12.265], [9.462, 2.317, 12.311], [8.945, 6.797, 17.069], [1.86, 2.773, 14.987], [8.383, 2.745, 15.783], [6.526, 2.665, 14.96], [10.348, 4.55, 16.496], [3.923, 4.792, 19.527], [4.06, 10.265, 22.337], [7.767, 0.181, 15.501], [6.709, 6.41, 12.804], [6.912, 8.703, 17.337], [7.076, 10.297, 22.604], [7.61, 2.005, 19.166], [6.384, 4.061, 16.224], [3.031, 1.377, 15.622], [2.348, 1.828, 20.832], [10.481, 6.21, 19.673], [8.431, 3.769, 18.757], [1.609, 9.42, 21.996], [9.34, 0.894, 16.14], [8.314, 5.558, 14.8], [0.396, 5.054, 22.722], [5.392, 2.283, 20.898], [4.928, 5.547, 17.798], [1.809, 4.635, 21.423]]}, "structure_after_r2SCAN": {"cell_angstrom": [10.5, 10.5, 32.0], "elements": "O Si O O O O O O O O O O O Si Si Si O O Si Si O O O O Si Si O Si Si O Si O Si O O O O Si O Si Si O O O Si O O O O O Si O O O O O O O Si O Si O Si O O Si Si Si Si O O O O Hf O O O Hf O O O Hf O O Hf O O Hf Hf O O Hf O O O O Hf O O O O Hf Hf O Hf O Hf Hf O Hf O O O Hf O O Hf O O Hf O O O Hf Hf O Hf O O O O Hf Hf O O Hf O O O O O Hf O O Te Te O Te Te O O O O Te Te O O O O Te O O O O O O O Te O Te O O O O Te O Te O Te O", "tags": "100110001110111100110010000011100110110001111101011010011110000111001100121121222111221122211111122121222221211212221121221121112212211221112221111111111111111111111111111111111111", "positions_angstrom": [[8.758, 8.038, 12.653], [8.002, 7.991, 6.171], [7.133, 3.147, 7.542], [7.822, 6.6, 9.638], [2.572, 6.221, 11.113], [8.863, 3.274, 5.634], [6.727, 7.056, 5.784], [1.797, 2.548, 8.621], [0.868, 7.858, 11.801], [3.06, 1.477, 11.238], [2.262, 5.439, 14.592], [3.029, 1.208, 6.707], [9.917, 10.129, 12.216], [2.667, 0.521, 12.488], [9.989, 3.851, 11.887], [2.092, 4.063, 13.71], [7.755, 9.486, 5.509], [6.931, 1.698, 5.285], [3.894, 2.859, 11.488], [2.584, 7.836, 11.672], [6.109, 5.636, 7.917], [7.339, 0.576, 7.646], [10.463, 3.729, 10.318], [2.779, 5.827, 8.523], [5.842, 5.8, 6.33], [6.678, 1.872, 8.412], [9.803, 2.257, 8.09], [6.895, 0.259, 6.087], [4.624, 9.132, 9.648], [0.762, 4.224, 12.818], [7.667, 5.365, 13.265], [10.271, 7.116, 8.302], [10.006, 3.238, 6.771], [1.232, 1.162, 12.913], [5.391, 2.246, 11.74], [5.298, 10.439, 6.089], [5.069, 5.89, 10.193], [6.248, 0.965, 11.154], [10.113, 4.796, 7.217], [2.876, 5.554, 6.923], [8.895, 7.682, 8.961], [7.083, 1.735, 9.958], [7.175, 0.103, 12.155], [2.613, 9.454, 12.362], [9.969, 8.626, 11.674], [9.631, 5.387, 21.182], [8.03, 8.326, 7.756], [3.598, 3.871, 10.27], [1.516, 6.285, 6.338], [3.722, 0.836, 13.724], [10.444, 1.09, 11.923], [4.183, 9.732, 8.255], [5.231, 10.319, 10.566], [0.881, 2.665, 6.122], [4.234, 6.1, 6.199], [9.353, 8.652, 10.165], [3.699, 7.329, 12.929], [3.393, 8.388, 10.329], [3.477, 5.488, 10.006], [3.01, 3.944, 6.73], [10.464, 6.344, 6.878], [6.355, 4.455, 5.515], [4.367, 0.51, 7.292], [8.805, 4.902, 12.172], [0.301, 1.168, 10.339], [6.216, 6.533, 9.259], [2.219, 2.569, 7.041], [7.271, 3.165, 5.929], [0.342, 2.45, 9.35], [5.804, 8.1, 9.239], [9.401, 7.14, 5.872], [5.075, 1.674, 8.195], [1.636, 4.283, 18.582], [9.291, 10.832, 25.971], [4.172, 8.055, 22.698], [8.879, 8.349, 19.925], [5.79, 9.369, 24.578], [8.677, 6.294, 19.564], [2.291, 1.592, 24.391], [2.291, 4.117, 24.579], [7.541, 1.626, 26.347], [5.644, 9.636, 18.4], [6.976, 10.849, 19.415], [2.116, 6.616, 17.124], [7.54, 8.25, 24.867], [4.039, 6.877, 26.338], [6.93, 6.096, 17.778], [5.809, 1.899, 22.27], [2.291, 10.834, 25.972], [4.042, 9.685, 26.398], [9.289, 1.586, 24.388], [7.615, 9.446, 21.055], [7.43, 8.248, 22.686], [4.721, 7.801, 17.967], [9.176, 1.561, 17.856], [5.65, 8.755, 20.548], [9.1, 1.598, 22.279], [4.041, 1.626, 26.342], [2.291, 9.367, 24.58], [7.09, 6.394, 20.645], [5.791, 6.843, 24.386], [0.35, 8.873, 20.532], [4.04, 3.002, 24.872], [9.29, 4.112, 24.582], [5.791, 5.586, 25.968], [7.538, 4.436, 26.397], [4.039, 8.253, 24.869], [2.363, 1.461, 22.332], [7.54, 9.684, 26.394], [8.444, 4.988, 16.536], [3.792, 10.31, 19.39], [0.542, 4.433, 26.397], [7.561, 2.896, 22.792], [5.792, 10.835, 25.971], [9.292, 9.364, 24.579], [0.538, 6.874, 26.347], [2.077, 6.304, 19.197], [9.998, 9.618, 16.652], [9.294, 6.836, 24.386], [3.652, 9.257, 21.249], [2.285, 6.841, 24.388], [4.041, 4.436, 26.397], [0.513, 2.378, 22.597], [4.054, 4.205, 20.94], [0.54, 8.247, 24.872], [3.909, 2.908, 22.717], [5.886, 7.025, 22.152], [9.569, 10.265, 21.46], [0.541, 9.683, 26.399], [7.54, 6.877, 26.339], [6.714, 4.036, 13.532], [2.29, 5.585, 25.97], [7.54, 2.999, 24.873], [6.04, 8.875, 13.843], [5.165, 6.708, 15.33], [0.541, 2.998, 24.871], [5.79, 4.119, 24.577], [8.831, 2.331, 20.394], [4.923, 5.327, 22.166], [0.518, 7.674, 22.278], [5.793, 1.593, 24.39], [9.291, 5.584, 25.971], [0.538, 1.624, 26.343], [0.965, 10.317, 19.182], [4.368, 8.137, 14.496], [1.136, 2.641, 19.199], [3.383, 3.65, 12.83], [0.929, 6.299, 15.706], [8.51, 8.559, 16.114], [4.53, 10.58, 17.031], [4.568, 2.822, 15.487], [2.417, 8.118, 20.023], [2.243, 1.69, 17.877], [2.488, 10.222, 18.03], [6.929, 8.429, 12.178], [9.494, 2.34, 12.316], [9.176, 6.951, 17.105], [1.915, 2.892, 14.852], [8.656, 2.917, 15.499], [6.652, 2.744, 14.92], [10.532, 4.779, 16.234], [4.097, 5.5, 19.323], [4.261, 10.997, 22.069], [8.04, 0.29, 15.438], [6.702, 6.512, 12.658], [7.21, 8.974, 17.356], [7.257, 11.019, 22.209], [7.739, 2.406, 18.923], [6.614, 3.984, 16.331], [3.214, 1.596, 15.413], [2.508, 2.548, 20.524], [10.746, 6.939, 19.46], [8.671, 4.258, 18.524], [1.829, 10.136, 21.72], [9.568, 1.144, 16.012], [8.32, 5.769, 14.68], [0.528, 5.772, 22.353], [5.556, 2.952, 20.575], [5.07, 6.026, 17.48], [2.017, 5.394, 21.133]]}, "run_times": ["melt and quench of 2 cells with the learned potential PET-MAD, 64 runs (180 atoms): 2,871 to 10,060 s each on 4 vCPUs (AMD EPYC, Intel Xeon).", "r²SCAN relaxation, 128 runs (180 atoms): 181 to 1,734 s each on 16 vCPUs (AMD EPYC, Intel Xeon).", "HSE06 single point, 4 runs (180 atoms): 1,315 to 2,470 s each on 16 vCPUs (Intel Xeon)."]}